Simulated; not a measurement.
{"formula": "NiSb3(PO4)6", "space_group": "R3", "property": "orbital make-up of the electronic states", "method": {"name": "r²SCAN+U (U = 2.4 eV on Ni), with Löwdin's projections of the states", "program": "our DFT code", "known_error": "In our tests on eleven compounds of Cr to Ni, VASP's U, which acts on other orbitals than our DFT code's, gave the d states 1 to 9 points more of the valence edge, in one made the lowest empty state another band's, and moved the d states' centre up by up to 0.4 eV and the anion's p down by up to 0.6 in the five where those were compared, while another choice of orbitals often changes a share by 10 to 60% of itself."}, "notes": ["Our DFT code projects the states on free atoms' orbitals, made orthogonal by Löwdin's method, and our own script averages over energy, so counts and shares are approximate.", "A shell's centre is the mean energy of the middle 80% of its filled states, over all its element's atoms, and its marks are the means around their 10% and 90% points. Its count includes its share of the bonds, so a formally empty shell has one too.", "What a shell has below the lowest energy that is counted, as in the 2s bands of N, O and F, is left out, so its count can be short.", "Energies are from the valence-band top, and states are counted down to −12 eV, or −17 for Sb 5s. A shell may have gaps between its marks, so its centre is a mean and needn't be a level. Weight in a distant band can pull a mark far out, and the centre too.", "The U lowers the filled states of the shell that it acts on and raises the empty ones, so these figures depend on its size.", "The shares of the highest filled and the lowest empty state are means over any states that are degenerate with them. Those within 0.3 eV can differ, since a flatter band nearby can outweigh that state.", "The rest of the states lies in shells that aren't named, such as most elements' outer s, or in no orbital, as between the atoms. Most metals' empty p shells aren't projected on, so their neighbours' counts and shares take in part of that weight.", "These states are calculated without spin–orbit coupling, which would split Sb 5p.", "The remaining notes are on the crystal's structure and ground state.", "In our tests on oxides, the gap in r²SCAN with a U missed measured ones by 0.5 eV on average, and was about as often too wide as too narrow.", "r²SCAN+U can choose the wrong magnetic order, or give one to a crystal that really has none."], "caution": "The crystal's structure or ground state is in some doubt; see the notes after the results.", "values": {"filled_shells": {"Ni 3d": {"electrons_per_atom": 7.7, "centre_eV": -4.37, "lower_mark_eV": -6.9, "upper_mark_eV": -1.3}, "Sb 5s": {"electrons_per_atom": 0.6, "centre_eV": -10.38, "lower_mark_eV": -11.6, "upper_mark_eV": -5.2}, "Sb 5p": {"electrons_per_atom": 1.1, "centre_eV": -7.0, "lower_mark_eV": -9.1, "upper_mark_eV": -3.0}, "P 3p": {"electrons_per_atom": 1.1, "centre_eV": -5.31, "lower_mark_eV": -8.2, "upper_mark_eV": -2.2}, "O 2p": {"electrons_per_atom": 5.0, "centre_eV": -2.97, "lower_mark_eV": -7.5, "upper_mark_eV": -0.5}}, "shares_within_0.3_eV_of_the_valence_band_top_percent": {"O 2p": 94, "Ni 3d": 3, "P 3p": 1, "the rest": 2}, "shares_within_0.3_eV_of_the_conduction_band_bottom_percent": {"Ni 3d": 75, "O 2p": 23, "P 3p": 1, "the rest": 1}, "shares_of_the_highest_filled_state_percent": {"O 2p": 92, "Ni 3d": 5, "P 3p": 1, "the rest": 2}, "shares_of_the_lowest_empty_state_percent": {"Ni 3d": 75, "O 2p": 22, "P 3p": 2, "the rest": 1}, "other_spins_edge_below_the_valence_band_top_eV": 0.0, "other_spins_edge_above_the_conduction_band_bottom_eV": 2.69, "top_and_bottom_have_opposite_spins": true}, "structure": {"cell": {"a": 8.273, "c": 22.215}, "sites": [["Ni", "3a", 0, 0, 0.0037], ["Sb", "3a", 0, 0, 0.2138], ["Sb", "3a", 0, 0, 0.499], ["Sb", "3a", 0, 0, 0.708], ["P", "9b", 0.004, 0.2848, 0.104], ["P", "9b", 0.0025, 0.7127, 0.6079], ["O", "9b", 0.0835, 0.2213, 0.7583], ["O", "9b", 0, 0.8028, 0.5472], ["O", "9b", 0.0855, 0.2201, 0.0561], ["O", "9b", -0.0302, 0.8011, 0.268], ["O", "9b", 0.1429, 0.4613, 0.8325], ["O", "9b", 0.1976, 0.7532, 0.3236], ["O", "9b", 0.1968, 0.7566, 0.6222], ["O", "9b", 0.1306, 0.4974, 0.113]], "relaxed_in": "r²SCAN+U (U = 2.4 eV on Ni)", "starting_structure": "a calculated one from the Materials Project"}, "ground_state": {"method": "r²SCAN+U", "program": "our DFT code", "energy_above_hull_meV_per_atom": 13, "magnetic_order": "ferromagnetic", "kind_of_order_is_decided_in_this_method": false}, "notes_on_the_results": {"notes": ["The remaining notes are on the crystal's structure and ground state.", "The crystal's relaxation moved far from the starting structure.", "The magnetic order is undecided, since the lowest states are too close to rank with confidence. The spins lie 8.3 Å or more apart and hardly couple, so they would be paramagnetic at all but the lowest temperatures.", "The electrons with a U may settle in several states, and this is the lowest that a search found in this cell."]}, "run_times": {"this_property": ["Our DFT code, r²SCAN+U single point with density of states (34 atoms, 4×4×4 k-mesh, 8×8×8 k-mesh for the density of states, spin-polarised): 2.7 min on 16 vCPUs (AMD EPYC)."]}}